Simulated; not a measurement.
{"formula": "(NH4)2SnF6", "space_group": "P-3m1", "property": "band gap under pressure", "method": {"name": "r²SCAN+rVV10, from cells of slightly less and more volume with the shape and atoms relaxed, at 0 K", "program": "dft", "known_error": "In our tests of r²SCAN on nine mostly stiff crystals without moments, the gap's dE/d ln V was on average 1.0 eV from the measured one and its dE/dP 7 meV per GPa, though a soft crystal's error per GPa can be many times that."}, "notes": ["Its molecules, chains or layers are only weakly bound to one another, so the modulus, and any slope per GPa, is rough.", "The slopes leave out spin–orbit coupling, which can change them.", "The remaining notes are on the crystal's structure and ground state.", "In a crystal of molecules, the gap in r²SCAN+rVV10 was typically 35 to 45% narrower than by G₀W₀ in our tests."], "caution": "Some of these results are doubtful; see the notes after them.", "values": {"gap_slope_with_pressure_meV_per_GPa": 66.4, "gap_slope_with_log_volume_eV": -2.27, "least_direct_gap_slope_with_log_volume_eV": -2.27, "hydrostatic_bulk_modulus_GPa": 34.2}, "structure": {"cell": {"a": 5.974, "c": 4.67}, "sites": [["N", "2d", "1/3", "2/3", 0.3037], ["H", "2d", "1/3", "2/3", 0.0847], ["H", "6i", 0.2409, 0.7591, 0.3816], ["Sn", "1a", 0, 0, 0], ["F", "6i", 0.1579, 0.8421, 0.7634]], "relaxed_in": "r²SCAN+rVV10", "starting_structure": "a calculated one from the Materials Project"}, "ground_state": {"method": "r²SCAN+rVV10", "program": "dft", "energy_above_hull_meV_per_atom": 0, "band_gap_eV": 6.32, "band_gap_with_spin_orbit_eV": 6.32, "magnetic_order": "none"}, "notes_on_the_results": {"notes": ["With 2% less and more volume (steps of 0.02 in ln V), and the shape and atoms relaxed, the pressure changes by +0.72 and −0.65 GPa, which is a bulk modulus of 34.2 GPa. Each 1% of volume changes a by 0.36% and c by 0.27%.", "The r²SCAN+rVV10 gap changes by +46 meV when squeezed and by −45 meV when stretched, so dE/d ln V is −2.27 eV and dE/dP is 66.4 meV per GPa.", "The gap stays direct, so the least direct gap has nearly the same slope.", "In this method a strain lowers the structure's energy, so it is mechanically unstable, and these results are for it with its symmetry kept."]}, "run_times": {"this_property": ["r²SCAN+rVV10 relaxation in a fixed cell, 5 runs (17 atoms, 384 k-points): from 7 s (1 step) to 12 s (6 steps) on 16 vCPUs (AMD EPYC), summing to 45 s.", "r²SCAN+rVV10 single point with band energies, 2 runs (17 atoms, 80 k-points): 5 s (bands at 50 k-points) and 6 s (bands at 57 k-points) on 16 vCPUs (AMD EPYC).", "r²SCAN+rVV10 single point with band energies (17 atoms, 80 k-points, bands at 50 k-points): 7 s on 4 vCPUs (AMD EPYC).", "Together these used 15 vCPU-minutes."]}}